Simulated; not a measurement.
{"formula": "ScCo2Sb", "space_group": "Fm-3m", "property": "plasma frequency and Fermi velocity", "method": {"name": "r²SCAN", "program": "The DFT code and BoltzTraP2 26.3.1", "known_error": "In our tests on 28 metals, its plasma frequencies missed the measured ones by 13% in the median and were mostly too high, most of all in the magnets Fe and FeSn, at 1.7 and 2.6 times the measured."}, "notes": ["BoltzTraP2 interpolated the bands from 120 irreducible k-points. The sums over the Fermi surface are at 300 K, without spin–orbit coupling. The plasma frequency is Drude's, unscreened. All electrons are taken to have one mean free path λ, which isn't calculated. Correlations that make electrons heavier are left out.", "These are the figures of the magnetic order that is given, and can change much with that order.", "The remaining notes are on the crystal's structure and ground state.", "r²SCAN puts the magnetic metals Cr, Fe and Co too low in energy beside many of their compounds, so one that has been made can seem unstable, most of all where that element is among its competing phases.", "r²SCAN can give a metal moments that are too large, or that the real one lacks, and can choose the wrong order."], "values": {"plasma_frequency_eV": 2.83, "rms_fermi_velocity_1e5_m_per_s": 5.32, "resistivity_times_mean_free_path_1e-16_ohm_m2": 33.4, "spin_polarisation_of_current_percent": 100}, "structure": {"cell": {"a": 6.182}, "sites": [["Sc", "4a", 0, 0, 0], ["Co", "8c", 0.25, 0.25, 0.25], ["Sb", "4b", 0.5, 0.5, 0.5]], "relaxed_in": "r²SCAN", "starting_structure": "a calculated one from the Alexandria database"}, "ground_state": {"method": "r²SCAN", "program": "dft", "energy_above_hull_meV_per_atom": 144, "magnetic_order": "ferromagnetic"}, "notes_on_the_results": {"notes": ["The mean plasma frequency is 2.83 eV for the majority spin and 0.00 eV for the minority spin, which add in squares. In these sums the two spins have 0.16 and 0.00 states per eV and atom. With one relaxation time, the current's spin polarisation is 100%, in favour of the majority spin."]}, "run_times": {"this_property": ["r²SCAN single point with band energies, 3 runs (4 atoms, 15×15×15 k-mesh, spin-polarised): from 18 s (bands at 56 k-points) to 22 s (bands at 120 k-points) on 4 vCPUs (AMD EPYC), summing to 59 s.", "BoltzTraP2, band interpolation and Boltzmann transport, 2 runs (4 atoms, 7 bands): 11 s (56 irreducible k-points) and 11 s (120 irreducible k-points) on 4 vCPUs (AMD EPYC).", "Together these used 5.4 vCPU-minutes."]}}